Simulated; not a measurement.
{"formula": "CaClF", "space_group": "P4/nmm", "property": "orbital make-up of the electronic states", "method": {"name": "r²SCAN, with Löwdin's projections of the states", "program": "our DFT code", "known_error": "In our tests on 61 crystals, our DFT code and VASP agreed within 0.05 eV on a centre and 1 point on a share nine times in ten, but another choice of orbitals often changes a share by 10 to 60% of itself, and typically moves a centre by 0.1 eV, or by 0.3 for an early metal's d and 0.7 for a metal's p."}, "notes": ["Our DFT code projects the states on free atoms' orbitals, made orthogonal by Löwdin's method, and our own script averages over energy, so counts and shares are approximate.", "A shell's centre is the mean energy of the middle 80% of its filled states, over all its element's atoms, and its marks are the means around their 10% and 90% points. Its count includes its share of the bonds, so a formally empty shell has one too.", "What a shell has below the lowest energy that is counted, as in the 2s bands of N, O and F, is left out, so its count can be short.", "Energies are from the valence-band top, and states are counted down to −12 eV. A shell may have gaps between its marks, so its centre is a mean and needn't be a level. Weight in a distant band can pull a mark far out, and the centre too.", "The shares of the highest filled and the lowest empty state are means over any states that are degenerate with them. Those within 0.3 eV can differ, since a flatter band nearby can outweigh that state.", "The rest of the states lies in shells that aren't named, such as most elements' outer s, or in no orbital, as between the atoms. Most metals' empty p shells aren't projected on, so their neighbours' counts and shares take in part of that weight.", "The empty d shell of Ca is projected on for the shares, and not for the counts.", "The d shell of Ca is wide enough to take in part of the neighbours' states, so its weight in the filled states can be too high.", "The remaining notes are on the crystal's structure and ground state.", "The gap of a halide in r²SCAN is typically 25 to 35% too narrow, by our tests."], "structure": {"origin_choice": 2, "cell": {"a": 3.867, "c": 6.871}, "sites": [["Ca", "2c", 0.25, 0.25, 0.1932], ["Cl", "2c", 0.25, 0.25, 0.6465], ["F", "2a", 0.75, 0.25, 0]], "relaxed_in": "r²SCAN", "starting_structure": "a measured one from the Crystallography Open Database"}, "values": {"filled_shells": {"Cl 3p": {"electrons_per_atom": 5.8, "centre_eV": -0.95, "lower_mark_eV": -2.3, "upper_mark_eV": -0.1}, "F 2p": {"electrons_per_atom": 5.8, "centre_eV": -2.96, "lower_mark_eV": -3.7, "upper_mark_eV": -1.9}}, "shares_within_0.3_eV_of_the_valence_band_top_percent": {"Cl 3p": 90, "F 2p": 6, "Ca 3d": 3, "the rest": 1}, "shares_within_0.3_eV_of_the_conduction_band_bottom_percent": {"Ca 3d": 84, "Cl 3p": 1, "the rest": 16}, "shares_of_the_highest_filled_state_percent": {"Cl 3p": 89, "F 2p": 8, "Ca 3d": 1, "the rest": 2}, "shares_of_the_lowest_empty_state_percent": {"Ca 3d": 83, "the rest": 17}}, "ground_state": {"method": "r²SCAN", "program": "our DFT code", "energy_above_hull_meV_per_atom": 0, "magnetic_order": "none"}, "run_times": {"this_property": ["Our DFT code, r²SCAN single point with density of states, 2 runs (6 atoms, 196 k-points, 1,568-point k-mesh for the density of states): 10 s each on 4 vCPUs (AMD EPYC).", "Of these, the runs added for the analysis of the shells (methods run: r²SCAN) used 40 vCPU-seconds.", "Of these, the runs added for the analysis of the band edges (methods run: r²SCAN) used 40 vCPU-seconds.", "A calculation may also rest on runs that weren't added for it."]}}